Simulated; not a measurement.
{"series": "Bi on Ba's site in different crystals", "what_changes": "the host, in order of its band gap", "about": "These values are gathered from the members' own records, and the series may have further members that aren't given here. A pair of members is compared in the methods that have both. The methods disagree on it if two put it in opposite orders, each by more than any stated margin, and it's otherwise too close to tell if one is within that margin. Signs are counted likewise. A percentage is null where the mean size is within the margin. Agreement between methods doesn't show that they're right.", "quantities": [{"quantity": "the donor level, at which it stops being positive, in eV below the conduction-band bottom", "methods_and_checks": ["Each member is one guest atom in a supercell at one k-point, corrected for the cell's size, and usually by a larger cell in r²SCAN, which in narrow gaps has four. With VASP its structures were searched for in PBEsol and relaxed in r²SCAN, with rVV10 where that is named. The hybrids HSE06 and DD-RSH-CAM, in our DFT code, start mainly from those and from each other's, and r²SCAN's levels are set against HSE06's band edges, so the three aren't independent. Spin–orbit coupling is left out. Where an element has several sites, members may be on different ones. A value that isn't settled is left out, and the members' own records have further doubts. On 104 measured levels r²SCAN was 14% of the gap off on average, which passed our mark. It missed on 3d metals on a site and in Ge. On 105 measured levels HSE06 was 13% of the gap off on average, which passed our mark. It missed on 3d metals on a site, on interstitials and in Ge. On 98 measured levels DD-RSH-CAM was 16% of the gap off on average, which passed our mark. It missed on 3d metals on a site, on interstitials, in Ge, on single acceptors, on interstitial hydrogen and on 3d metals. The tests of the method as it's run here weren't blind: the calculation, and our rules for which values count, were refined after results on those cases had been seen, though nothing was fitted to them. In earlier blind tests against measurement, all three passed our mark on hydrogen and missed it on single donors, and r²SCAN passed it on 3d metals and missed it on single acceptors. A level in the gap is never negative, so the tally of signs says nothing here."], "members": [{"member": "BaTiO3 (P4mm)", "note": "A hydrogen-like model gives it in each method. The host is probably unstable at 0 K.", "r²SCAN": 0.0, "HSE06": 0.0, "DD-RSH-CAM": 0.0}, {"member": "BaTiO3 (R3m)", "note": "It rests on a trapped carrier's orbital in r²SCAN.", "r²SCAN": 0.48, "HSE06": 0.79, "DD-RSH-CAM": 1.5}], "agreement": {"margin": 0.05, "all methods": {"on_each_member's_sign": {"agree": 1, "disagree": 0, "too_close_to_tell": 1}, "on_each_pair's_order": {"agree": 1, "disagree": 0}}, "HSE06 against r²SCAN": {"on_each_member's_sign": {"agree": 1, "disagree": 0, "too_close_to_tell": 1}, "on_each_pair's_order": {"agree": 1, "disagree": 0}, "mean_difference": 0.155, "mean_absolute_difference_as_percent_of_the_mean_size": 64.6, "mean_absolute_difference_in_changes_between_members_as_percent_of_their_mean_size": 64.6}, "DD-RSH-CAM against r²SCAN": {"on_each_member's_sign": {"agree": 1, "disagree": 0, "too_close_to_tell": 1}, "on_each_pair's_order": {"agree": 1, "disagree": 0}, "mean_difference": 0.51, "mean_absolute_difference_as_percent_of_the_mean_size": 212.5, "mean_absolute_difference_in_changes_between_members_as_percent_of_their_mean_size": 212.5}}}, {"quantity": "formation energy from the elements at 0 K, with the Fermi level in mid-gap, in eV", "methods_and_checks": ["The guest comes from its element at 0 K, and any atom that it replaces returns to its own, so no compound limits their chemical potentials. The Fermi level is in the middle of HSE06's gap, and each method has its own lowest charge there. The elements have r²SCAN's structures and magnetic orders in each method, but for weak moments and moves worth under 0.05 eV, and any change that r²SCAN found in a larger supercell is added in each. Unless it's noted otherwise, the r²SCAN and rev-vdW-DF2 values are VASP's, shifted by our DFT code's difference from it on single points in r²SCAN. The HSE06 value comes from the same code and supercells as its levels, with no dispersion forces. The rev-vdW-DF2 value comes from single points in VASP on r²SCAN's structures and spins, at each charge within 0.5 eV of the lowest in r²SCAN. HSE06's and rev-vdW-DF2's formation energies haven't been checked against measurements."], "members": [{"member": "BaTiO3 (P4mm)", "note": "The host is probably unstable at 0 K.", "r²SCAN": 3.85, "HSE06": 3.71, "rev-vdW-DF2": 3.8}, {"member": "BaTiO3 (R3m)", "r²SCAN": 4.28, "HSE06": 4.28, "rev-vdW-DF2": 4.2}], "agreement": {"margin": 0.1, "all methods": {"on_each_member's_sign": {"agree": 2, "disagree": 0}, "on_each_pair's_order": {"agree": 1, "disagree": 0}}, "HSE06 against r²SCAN": {"on_each_member's_sign": {"agree": 2, "disagree": 0}, "on_each_pair's_order": {"agree": 1, "disagree": 0}, "mean_difference": -0.07, "mean_absolute_difference_as_percent_of_the_mean_size": 1.7, "mean_absolute_difference_in_changes_between_members_as_percent_of_their_mean_size": 32.6}, "rev-vdW-DF2 against r²SCAN": {"on_each_member's_sign": {"agree": 2, "disagree": 0}, "on_each_pair's_order": {"agree": 1, "disagree": 0}, "mean_difference": -0.065, "mean_absolute_difference_as_percent_of_the_mean_size": 1.6, "mean_absolute_difference_in_changes_between_members_as_percent_of_their_mean_size": 7.0}}}]}